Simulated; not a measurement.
{"formula": "La7YCo3", "space_group": "P3m1", "property": "electric field gradients and quadrupole couplings", "method": {"name": "r²SCAN", "program": "dft", "known_error": "These runs use the DFT code's usual PAW data, as the ground state did."}, "notes": ["The gradients are for atoms at rest. Vzz is the tensor's principal value of largest size. A coupling is the size of eQVzz/h, for the isotope's tabulated quadrupole moment Q (Stone, IAEA, INDC(NDS)-0833, 2021). A site's number counts its element's sites in the structure's order.", "At La1, La2, La3 and Y, a coarser mesh of k-points may change the gradient by up to a quarter, or by 0.04 × 10²¹ V/m² where it is small.", "The gradients are those of the magnetic state, whose order, uneven filling of the orbitals or slight distortion can give a site a gradient or an asymmetry that the structure's symmetry forbids. Where it makes a site's atoms differ, the largest is given. An NQR line leaves out the hyperfine field of that order, which would split it.", "The remaining notes are on the crystal's structure and ground state.", "r²SCAN puts the magnetic metals Cr, Fe and Co too low in energy beside many of their compounds, so one that has been made can seem unstable, most of all where that element is among its competing phases."], "caution": "Some of these results are doubtful; see the notes after them.", "structure": {"cell": {"a": 7.878, "c": 6.506}, "sites": [["La", "1a", 0, 0, 0], ["La", "3d", 0.4973, 0.5027, 0.0183], ["La", "3d", 0.8333, 0.1667, 0.5419], ["Y", "1b", "1/3", "2/3", 0.5486], ["Co", "3d", 0.1678, 0.8322, 0.779]], "relaxed_in": "r²SCAN", "starting_structure": "a calculated one from the Alexandria database"}, "values": {"sites": {"La1": {"Vzz_1e21_V_per_m2": -1.06, "asymmetry": 0.0, "isotope": "139La", "quadrupole_coupling_size_MHz": 5.28, "highest_NQR_line_MHz": 1.13}, "La2": {"Vzz_1e21_V_per_m2": 1.65, "asymmetry": 0.92, "isotope": "139La", "quadrupole_coupling_size_MHz": 8.24, "highest_NQR_line_MHz": 1.61}, "La3": {"Vzz_1e21_V_per_m2": -1.32, "asymmetry": 0.49, "isotope": "139La", "quadrupole_coupling_size_MHz": 6.59, "highest_NQR_line_MHz": 1.38}, "Y": {"Vzz_1e21_V_per_m2": 0.66, "asymmetry": 0.0}, "Co": {"Vzz_1e21_V_per_m2": -1.99, "asymmetry": 0.17, "Vzz_axis": "at 16° to its shortest bond (to La)", "isotope": "59Co", "quadrupole_coupling_size_MHz": 20.2, "highest_NQR_line_MHz": 4.33}}}, "ground_state": {"method": "r²SCAN", "program": "dft", "energy_above_hull_meV_per_atom": 110, "magnetic_order": "ferromagnetic"}, "notes_on_the_results": {"notes": ["Where the asymmetry is near 1, Vzz's sign and axis say little.", "The remaining notes are on the crystal's structure and ground state.", "DFT often gives a metal weak moments that the real one lacks, so this one's may not be real."]}, "run_times": {"this_property": ["r²SCAN single point with electric field gradients (11 atoms, 640 k-points, spin-polarised): 6.9 min on 16 vCPUs (Intel Xeon).", "r²SCAN single point with electric field gradients on a coarser k-mesh as a check (11 atoms, 384 k-points, spin-polarised): 18 min on 4 vCPUs (Intel Xeon).", "Together these used 3.1 vCPU-hours."]}}